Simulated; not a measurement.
{"formula": "CdAlAsSe", "space_group": "R3m", "property": "point defect", "of": {"defect": "As on Se's site"}, "method": {"name": "DD-RSH-CAM supercell at one k-point, with the atoms held where r²SCAN+rVV10 left them after a search in PBEsol, and corrected for its size", "program": "VASP 6.6.1, with our DFT code for the band gap and the permittivities, and pydefect 0.10.1 for the correction", "known_error": "This sort of defect wasn't checked systematically, but donors' levels deeper than 0.1 eV were 0.4 eV from measured ones on average, and anion vacancies' 0.2 eV."}, "notes": ["Charges from +1 to −1 were calculated, in a supercell of 48 atoms whose images lie 11.0 Å apart. There, at one mean-value k-point, away from Γ, VASP relaxed eight defect structures with PBEsol, and then, with r²SCAN+rVV10, the best at each charge that the defect held. A relaxation stops, often at its first step in the second functional, once it is predicted to gain under 4 meV more in the first or 8 meV in the second, and that gain is counted. One that runs out of steps may have up to 50 meV left. The size correction (after Kumagai and Oba) uses a static permittivity of 10.0 to 10.5 by axis.", "VASP then ran DD-RSH-CAM on four of the defect's structures and on the perfect cell, with the atoms held. Those are the states that were stable in r²SCAN or might become so, and the hybrid hasn't tested any other charge. The valence-band top is the perfect cell's highest level, moved by r²SCAN's step from its k-point to the true top, and the gap of 2.3 eV is DD-RSH-CAM's by our DFT code. DD-RSH-CAM's share of exact exchange falls from 100% at short range to 14% at long range, which is the inverse of the crystal's electronic permittivity, and is half way between at 0.4 Å.", "Only the nearest neighbours are listed, so longer bonds may be left out.", "The remaining notes are on the crystal's structure and ground state.", "The gap in r²SCAN+rVV10 is typically 20 to 30% too narrow, by our tests."], "caution": "Some of these results are doubtful; see the notes after them.", "structure": {"cell": {"a": 4.104, "c": 20.663}, "sites": [["Cd", "3a", 0, 0, 0], ["Al", "3a", 0, 0, 0.4935], ["As", "3a", 0, 0, 0.1254], ["Se", "3a", 0, 0, 0.6105]], "relaxed_in": "r²SCAN+rVV10", "starting_structure": "a calculated one, made by putting other elements into a structure from the Materials Project or the Crystallography Open Database and relaxing it with the learned potential PET-OMat"}, "values": {"host_band_gap_eV": 2.34, "stable_charges": [1, 0, -1], "further_charges_may_be_stable": true, "transition_levels": [{"charges": "+1/0", "above_valence_band_eV": 0.08, "below_conduction_band_eV": 2.26}, {"charges": "0/-1", "above_valence_band_eV": 0.77, "below_conduction_band_eV": 1.57}]}, "ground_state": {"method": "r²SCAN+rVV10", "program": "our DFT code", "energy_above_hull_meV_per_atom": 11, "magnetic_order": "none"}, "notes_on_the_results": {"notes": ["As the Fermi level rises through the gap, the defect's charge goes from +1 to 0, then −1. (+1/0) lies 0.08 eV above the valence-band top and 2.26 eV below the conduction-band bottom. (0/−1) lies 0.77 eV above the valence-band top and 1.57 eV below the conduction-band bottom.", "Counting from the valence-band top, the study from r²SCAN+rVV10's energies, in HSE06's gap of 2.0 eV, has (0/−1) at 0.70 eV. That puts (0/−1) 1.30 eV below HSE06's conduction-band bottom. That study's energy at a charge of 0 isn't plain r²SCAN's, whose self-interaction tends to spread a carrier. The trapped hole's energy is taken from its orbital, as calculated in the same structure without that carrier.", "At a charge of −1, it has 1 Al at 2.37 Å and 3 Cd at 2.54 Å, where Se had 1 Al at 2.42 Å and 3 Cd at 2.64 Å. At a charge of 0, with one unpaired electron and 49% of the atoms' spin on one As, it has 1 Al at 2.41 Å and 3 Cd at 2.58 to 2.68 Å, where Se had 1 Al at 2.42 Å and 3 Cd at 2.64 Å. At a charge of +1, it has 1 Al at 2.49 Å, 1 Se at 2.62 Å and 3 Cd at 2.63 to 2.91 Å, where Se had 1 Al at 2.42 Å and 3 Cd at 2.64 Å, and lies 0.7 Å off the site, and one Se atom has moved 0.9 Å towards the defect's site.", "With self-interaction taken out, the study in r²SCAN traps a hole 0.70 eV from the valence-band top, at a charge of 0. Methods can differ by half an eV or more on such a carrier, even on one structure.", "No starting structure put a second hole into the first one's distortion, so a state with two may lie lower than any here, which would deepen its level or add one.", "The level (+1/0) lies so near the valence-band top that the charge +1 may not be stable."]}, "run_times": {"this_property": ["Our DFT code, r²SCAN DFPT permittivity and Born charges with their ground state (4 atoms, 196 k-points, 9×9×9 k-mesh for the density and further k-points of its own for the field's response): 51 s on 4 vCPUs (AMD EPYC).", "Our DFT code, RPA@r²SCAN dielectric matrix at one q-point with its ground state (4 atoms, 4 k-points, 902 empty bands, 150 eV screening cutoff): 7 s on 16 vCPUs (AMD EPYC).", "Our DFT code, DD-RSH-CAM single point (4 atoms, 108 k-points): 17 s on 16 vCPUs (AMD EPYC).", "Our DFT code, r²SCAN single point, 2 runs (4 atoms): 6 s (108 k-points) and 7 s (400 k-points) on 4 vCPUs (Intel Xeon 6975P-C).", "Our DFT code, r²SCAN single point with band energies, 3 runs (4 atoms): from 4 s (108 k-points, bands at 3 k-points) to 10 s (108 k-points, bands at 68 k-points) on 4 vCPUs, summing to 21 s.", "Our DFT code, HSE06 single point (4 atoms, 108 k-points): 13 s on 16 vCPUs (AMD EPYC).", "Our DFT code, r²SCAN DFPT Γ-point phonons, permittivity and Born charges with their ground state (4 atoms, 196 k-points, 9×9×9 k-mesh for the density and further k-points of its own for the field's response): 78 s on 4 vCPUs (AMD EPYC).", "pydefect, finite-size charge corrections, 16 runs: 2 to 5 s each on 4 vCPUs, summing to 41 s.", "Its runs, timed or not, include those on the perfect crystal, and the semilocal search for the defect's structures."]}}